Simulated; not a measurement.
{"formula": "TlAg2ReBr8", "space_group": "P2/m", "property": "relaxed structure and formation energy", "method": {"name": "r²SCAN+rVV10", "program": "our DFT code", "known_error": "On layered crystals in our tests, it missed measured formation enthalpies by 0.08 eV per atom and volumes by 1.9% on average. Its competing phases and elements may have used any of our builds. Put on one zero, their energies agreed within 0.13 meV per atom in nine of ten, but about one magnetic run in fifty ended in another state."}, "notes": ["The values with spin–orbit coupling rest on a further run, with no atom moved and the spins started along c. All the others leave it out. In our tests on six compounds, our DFT code and VASP differed by 0.01 eV per atom on average in the coupling's effect on the formation energy.", "The hull is built from a list of measured and predicted phases of these elements, in the same method. Most of those were relaxed by a learned potential and then loosely by DFT, which in a few left the potential's cell as it was.", "In our tests the cohesive energies of 22 transition metals missed by 0.4 eV per atom on average, and a compound carries its elements' errors in proportion.", "Without spin–orbit coupling, which lowers free atoms of Tl, Pb, Bi and Po, the cohesive energy is too high.", "A label such as Br1 counts that element's sites, in the structure's order.", "The formation energy is relative to hcp Tl, fcc Ag, hcp Re and solid Br₂.", "Our list of phases has no other structure of this formula, so none was compared.", "Its gap is called direct or indirect in the zone of the magnetic cell, which is twice as large as the crystal's primitive cell and folds its bands.", "Without a U, the gap in r²SCAN+rVV10 of a compound with moments on an open d shell can be several times too narrow.", "The magnetic orders were compared without spin–orbit coupling, which is strong on Re, and can change which is lowest.", "r²SCAN+rVV10 can choose the wrong magnetic order, or give one to a crystal that really has none."], "structure": {"cell": {"a": 6.01, "b": 8.36, "c": 6.808, "beta": 95.18}, "sites": [["Tl", "1a", 0, 0, 0], ["Ag", "2k", 0, 0.2287, 0.5], ["Re", "1b", 0, 0.5, 0], ["Br", "2m", 0.2859, 0, 0.6718], ["Br", "2n", 0.224, 0.5, 0.7065], ["Br", "4o", 0.2523, 0.2894, 0.16]], "relaxed_in": "r²SCAN+rVV10", "before_relaxation": {"source": "a calculated one from the Alexandria database", "space_group": "P-1", "cell": {"a": 6.44, "b": 7.206, "c": 8.508, "alpha": 92.91, "beta": 90.71, "gamma": 97.52}, "sites": [["Tl", "1a", 0, 0, 0], ["Ag", "2i", 0.0396, 0.504, 0.2248], ["Re", "1b", 0, 0, 0.5], ["Br", "2i", 0.203, 0.7222, 0.4813], ["Br", "2i", 0.2355, 0.1645, 0.3017], ["Br", "2i", 0.2428, 0.1478, 0.7164], ["Br", "2i", 0.2577, 0.6723, 0.9771]]}}, "values": {"formation_energy_eV_per_atom": -0.476, "energy_above_hull_meV_per_atom": 38, "cohesive_energy_eV_per_atom": 2.85, "band_gap_eV": 0.15, "gap_is_direct": true, "least_direct_gap_eV": 0.15, "density_g_per_cm3": 6.07, "volume_Å3_per_atom": 28.39, "magnetic_order": "antiferromagnetic", "kind_of_order_is_decided_in_this_method": true, "net_moment_μB_per_formula_unit": 0.0, "formation_energy_with_spin_orbit_eV_per_atom": -0.457, "band_gap_with_spin_orbit_eV": 0.12, "dimensions_of_bonding": 2, "is_polar": false, "nearest_neighbours_Å": {"Re–Br": 2.51, "Ag–Br": 2.76, "Tl–Br": 2.94}, "neighbours": {"Tl": "6 Br (2 at 2.94 and 4 at 3.01 Å) [TlBr₆ octahedron, angles 73 to 107°]", "Ag": "6 Br (2 at 2.76, 2 at 2.92 and 2 at 2.93 Å) [AgBr₆ octahedron, angles 75 to 98°]", "Re": "6 Br at 2.51 Å [ReBr₆ octahedron]", "Br1": "2 Ag at 2.76 Å and 1 Tl at 2.94 Å", "Br2": "1 Re at 2.51 Å and 2 Ag at 2.93 Å", "Br3": "1 Re at 2.51 Å, 1 Ag at 2.92 Å and 1 Tl at 3.01 Å"}, "shortest_distances_of_other_pairs_Å": {"Ag–Ag": 3.82, "Tl–Ag": 3.9}, "lowest_mixture_of_other_formulas": [{"formula": "Tl2ReBr6", "space_group": "Fm-3m", "share_of_atoms": 0.375, "formation_energy_eV_per_atom": -0.724, "structure_is_from": "our own calculations"}, {"formula": "ReBr5", "space_group": "P-1", "share_of_atoms": 0.25, "formation_energy_eV_per_atom": -0.356, "structure_is_from": "OQMD"}, {"formula": "Ag5Br6", "space_group": "C2/m", "share_of_atoms": 0.229, "formation_energy_eV_per_atom": -0.418, "structure_is_from": "Alexandria"}, {"formula": "Ag3Br4", "space_group": "C2/m", "share_of_atoms": 0.146, "formation_energy_eV_per_atom": -0.397, "structure_is_by_analogy": true}], "energy_above_that_mixture_meV_per_atom": 38}, "notes_on_the_results": {"notes": ["DFT reaches this structure both by itself and after a learned potential has taken the relaxation's first steps. No distortion of lower symmetry was looked for, except any that an order of spins or orbitals brings, so the crystal may be unstable against one.", "The crystal's relaxation began in space group P-1 with 12 atoms in the primitive cell, and ended within 0.03 Å of the higher symmetry of space group P2/m.", "Through its 6 Br, Tl shares edges with 4 Ag and 2 Re. Through its 6 Br, Ag shares edges with 2 Tl, 2 Ag and 2 Re. Through its 6 Br, Re shares edges with 2 Tl and 4 Ag.", "The strongest bonds, judged by their lengths, form layers, and the shortest contact between those is Br–Br at 3.63 Å.", "Spin–orbit coupling changes the gap by at most a third, and on average narrows the direct gaps by under a third of the least one, so the bands are taken not to be inverted by it."]}, "run_times": {"relaxation_and_ground_state": ["The learned potential PET-MAD, first guess at the structure, which DFT may not use (12 atoms): 16 s on 4 vCPUs (Intel Xeon).", "Our DFT code, r²SCAN+rVV10 single point, 57 runs: from 5 s (12 atoms, 80 k-points, spin-polarised, light settings) to 44 s (48 atoms, 20 k-points, spin-polarised, light settings) on 16 vCPUs, summing to 18 min.", "Our DFT code, r²SCAN+rVV10 relaxation, 15 runs (spin-polarised): from 6 s (12 atoms, 48 k-points, 2 steps) to 2.8 min (24 atoms, 30 k-points, 12 steps) on 16 vCPUs, summing to 16 min.", "Our DFT code, r²SCAN+rVV10 single point with band energies, 6 runs (24 atoms, spin-polarised): from 30 s (126 k-points, bands at 15 k-points) to 3.1 min (126 k-points, bands at 131 k-points) on 16 vCPUs, summing to 8.3 min.", "Our DFT code, r²SCAN+rVV10+SOC single point with band energies, 2 runs (24 atoms, 16 k-points): 97 s (bands at 12 k-points) and 2.6 min (with a search for the band edges over many further k-points) on 16 vCPUs (Intel Xeon).", "Together these used 12 vCPU-hours."]}}